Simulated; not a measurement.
{"formula": "Gd2O3", "space_group": "Ia-3", "property": "relaxed structure and ground state", "method": {"name": "PBEsol", "program": "dft", "in_general": "The crystal is relaxed with density functional theory in a plane-wave PAW code, using PBEsol, a GGA functional, with spin. DFT starts from a learned potential's guess (PET-MAD or PET-OMat) where that lies near the starting structure, and from the starting structure too where the guess goes far. A few collinear magnetic orders are tried wherever a moment survives, and the relaxation keeps the starting symmetry unless such an order lowers it. All this is at 0 K, for perfectly ordered crystals, without zero-point energy, spin–orbit coupling, a Hubbard U or long-range dispersion forces."}, "structure": {"cell": {"a": 10.721}, "sites": [["Gd", "8a", 0, 0, 0], ["Gd", "24d", 0.2815, 0, 0.25], ["O", "48e", 0.0996, 0.1405, 0.6292]], "relaxed_in": "PBEsol", "starting_structure": "a measured one from the Crystallography Open Database", "before_relaxation": {"space_group": "Ia-3", "cell": {"a": 10.811}, "sites": [["Gd", "8a", 0, 0, 0], ["Gd", "24d", 0.2793, 0, 0.25], ["O", "48e", 0.0986, 0.139, 0.624]]}}, "values": {"volume_Å3_per_atom": 15.4, "density_g_per_cm3": 7.82, "formation_energy_eV_per_atom": -3.538, "band_gap_eV": 3.08, "least_direct_gap_eV": 3.15, "magnetic_order": "ferrimagnetic", "net_spin_moment_μB_per_formula_unit": 0.0, "largest_atomic_spin_moment_μB": 6.78}, "measured": ["Measured at 293 K: a = 10.811 Å (Delacotte et al., Chemistry of Materials, 2022; COD 4004084). The relaxed volume is 2.5% smaller. In the measured cell, the relaxed fractional coordinates put every atom within 0.06 Å of its measured place."], "notes_on_the_results": {"notes": ["Relaxed Gd₂O₃: space group Ia-3, 40 atoms in the primitive cell, 15.40 Å³ per atom, 7.82 g/cm³", "Neighbours: Gd1 has 6 O at 2.31 Å [GdO₆ octahedron, angles 79 to 101°]. Gd2 has 6 O (4 at 2.28 and 2 at 2.36 Å). O has 4 Gd (2 at 2.28, 1 at 2.31 and 1 at 2.36 Å). The shortest Gd–Gd distance is 3.56 Å.", "Formation energy: −3.538 eV per atom, from hcp Gd (space group P6_3/mmc, antiferromagnetic in PBEsol, unlike the real metal) and O₂ molecules.", "Magnetism: undecided, since the lowest states are too close to rank with confidence. One has a net moment of 3.5 μB per formula unit, and the results here are for another, which is ferrimagnetic, with no net moment. Its opposed Gd moments are equal, as in an antiferromagnet, and it counts as ferrimagnetic only because no symmetry relates their sites. Spins are opposed in 2/3 of the Gd1–Gd2 pairs at 3.56 Å and in 2/3 of the Gd2–Gd2 pairs at 3.58 Å. The moments within atomic spheres, whose radii are about 0.4 of each atom's shortest bond and so grow with it, are Gd1 6.78; Gd2 6.77 and −6.77 μB.", "This is the lowest state found from 55 collinear starts. On the structure relaxed from parallel spins, rougher runs with fewer k-points give the states these energies in meV per Gd, by the share of pairs that are opposed: this order (2/3 of Gd1–Gd2 at 3.56 Å, 2/3 at 4.04 Å and none of Gd1–Gd1 at 5.36 Å), −10.1; half of Gd1–Gd2 at 3.56 Å, half at 4.04 Å and 2/3 of Gd1–Gd1 at 5.36 Å, −9.8; half of Gd1–Gd2 at 3.56 Å, half at 4.04 Å and none of Gd1–Gd1 at 5.36 Å, −9.7; all of Gd1–Gd2 at 3.56 Å, all at 4.04 Å and none of Gd1–Gd1 at 5.36 Å, −7.3; parallel, 0. With the full k-points, and relaxed only where that promised a gain, this state lies 10.1 meV per Gd below parallel spins. Relaxing this order promised next to no gain, so its structure is the one to which the parallel start relaxed. The list leaves out further states, from −9.7 up.", "Band gap (PBEsol): 3.08 eV, indirect, from H to Γ. Both edges belong to the spin of the positive moments. The least direct gap within one spin is 3.15 eV, at Γ."]}, "run_times": {"this_calculation": ["The learned potential PET-OMat, first guess at the structure, which DFT may not use (40 atoms): 10 s on 4 vCPUs (AMD EPYC).", "PBEsol single point, 13 runs (40 atoms, spin-polarised): from 20 s (3×3×3 k-mesh) to 2.2 min (3×3×3 k-mesh, light settings) on 4 vCPUs, summing to 19 min.", "PBEsol single point, 47 runs (spin-polarised): from 10 s to 1.9 min (both of those: 40 atoms, 3×3×3 k-mesh, light settings) on 16 vCPUs, summing to 19 min.", "PBEsol relaxation (40 atoms, 3×3×3 k-mesh, spin-polarised, 5 steps): 10 s on 16 vCPUs (AMD EPYC).", "PBEsol single point with band energies, 2 runs (40 atoms, 4×4×4 k-mesh, spin-polarised): 49 s (bands at 22 k-points) and 74 s (bands at 65 k-points) on 16 vCPUs.", "Together these used 6.9 vCPU-hours."]}}